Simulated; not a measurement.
{"formula": "Cu2In2TeS3", "space_group": "C2", "property": "point defect", "of": {"defect": "Cu vacancy"}, "method": {"name": "r²SCAN supercell at one k-point, searched from several starting structures in PBEsol, corrected for its size, and set against HSE06's band edges", "program": "VASP 6.6.1, with our DFT code for the band edges and the permittivity, and pydefect 0.10.1 for the correction"}, "notes": ["The remaining notes are on the crystal's structure and ground state.", "r²SCAN puts Cu's and Ag's filled d levels too high, so such a compound's gap is typically 0.6 to 1.1 eV too narrow, and can close."], "caution": "Some of these results are doubtful; see the notes after them.", "values": {"host_band_gap_eV": 1.04, "stable_charges": [0, -1], "transition_levels": [{"charges": "0/-1", "above_valence_band_eV": 0.04, "below_conduction_band_eV": 1.0, "kind": "shallow acceptor"}], "formation_energy_with_fermi_level_at_valence_band_top_eV": {"0": 0.82, "-1": 0.87}, "formation_energy_with_fermi_level_in_mid_gap_eV": 0.35, "growth_for_these_energies": {"favours_the_defect": "most", "chemical_potentials_from_elements_at_0_K_eV": {"Cu": -0.3}, "in_equilibrium_with": ["the phases into which the crystal would decompose, in its place", "elemental Te", "solid CuInTe₂ from the Materials Project", "solid CuIn₅Te₈ from the Materials Project"]}, "opposite_growth": {"chemical_potentials_from_elements_at_0_K_eV": {"Cu": 0.0}, "in_equilibrium_with": ["the phases into which the crystal would decompose, in its place", "elemental Cu"], "adds_to_formation_energy_eV": 0.31}}, "structure": {"cell": {"a": 12.778, "b": 5.715, "c": 5.678, "beta": 116.22}, "sites": [["Cu", "4c", 0.1382, 0, 0.415], ["In", "4c", 0.1297, 0.4597, 0.8648], ["Te", "2a", 0, 0.7695, 0], ["S", "2b", 0, 0.1974, 0.5], ["S", "4c", 0.2498, 0.7282, 0.7255]], "relaxed_in": "r²SCAN", "starting_structure": "a calculated one from the Open Quantum Materials Database"}, "ground_state": {"method": "r²SCAN", "program": "our DFT code", "energy_above_hull_meV_per_atom": 29, "magnetic_order": "none"}, "notes_on_the_results": {"notes": ["Charges from +1 to −1 were calculated, in a supercell of 48 atoms whose images lie 10.7 Å apart. There, at one mean-value k-point, away from Γ, VASP relaxed six defect structures with PBEsol, and then, with r²SCAN, the best at each charge that the defect held. A relaxation stops, often at its first step in the second functional, once it is predicted to gain under 4 meV more in the first or 8 meV in the second, and that gain is counted. One that runs out of steps may have up to 50 meV left. The size correction (after Kumagai and Oba) uses a static permittivity of 11.4 to 12.5 by axis, from our DFT code's perturbation theory with r²SCAN. That functional gives this crystal a direct gap of only 0.34 eV, so the permittivity is a rough one, from a coarse k-mesh that avoids the points of high symmetry.", "Aligned by the mean electrostatic potential, HSE06's valence-band top lies 0.59 eV below r²SCAN's, and its conduction-band bottom 0.11 eV above r²SCAN's, whose gap is 0.35 eV with the supercell's settings. These values leave out spin–orbit coupling, which narrows the ground state's gap by 0.02 eV. Unless it is said below, a deep level stays put while those edges move, so its depth changes by that edge's shift.", "The level (0/−1) is shallow: no deeper state of its hole was found by a search that began in PBEsol, and a hydrogen-like model with a calculated band mass of 0.48 free-electron masses binds it by roughly 0.045 eV.", "At a charge of −1, its 3 nearest S (at first 2.32 Å away) move about 0.05 Å outwards, and its nearest Te (at first 2.59 Å away) moves about 0.2 Å inwards.", "These energies put the crystal 29 meV per atom above its competing phases of other formulas, which is within the functional's error, so it is taken as level with them, which narrows the chemical potentials' range or fixes them.", "With the Fermi level less than 0.17 eV below the conduction-band bottom its energy is below zero, so it would form until it had pushed the Fermi level back."], "on_the_method": {"known_error": "This sort of defect wasn't checked systematically, but donors' levels deeper than 0.1 eV were 0.4 eV from measured ones on average, and anion vacancies' 0.6 eV; formation energies were 0.5 eV off for Schottky and Frenkel pairs, nearly all in halides, and a like calculation of neutral oxygen vacancies was 0.8 eV off."}}, "run_times": {"this_property": ["Our DFT code, r²SCAN single point (8 atoms, 48 k-points): 7 s on 4 vCPUs (Intel Xeon 6975P-C).", "Our DFT code, HSE06 single point (8 atoms, 75 k-points): 71 s on 16 vCPUs (AMD EPYC).", "Our DFT code, r²SCAN single point with band energies (8 atoms, 5×5×5 k-mesh, bands at 4 k-points): 12 s on 4 vCPUs (AMD EPYC).", "Our DFT code, r²SCAN DFPT permittivity and Born charges with their ground state (8 atoms, 48 k-points): 5.6 min on 4 vCPUs (Intel Xeon 6975P-C).", "Our DFT code, r²SCAN DFPT Γ-point phonons with their ground state (8 atoms, 48 k-points): 58 min on 4 vCPUs (Intel Xeon 6975P-C).", "pydefect, finite-size charge corrections, 5 runs: 2 to 3 s each on 4 vCPUs, summing to 11 s.", "Its runs, timed or not, include those on the perfect crystal, and any on an element, but not those behind its hull of competing phases."]}}